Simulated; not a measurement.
{"formula": "Ti2RhZn", "space_group": "P4/mmm", "property": "plasma frequency and Fermi velocity", "method": {"name": "r²SCAN", "program": "The DFT code and BoltzTraP2 26.3.1", "known_error": "In our tests on 28 metals, its plasma frequencies missed the measured ones by 13% in the median and were mostly too high, most of all in the magnets Fe and FeSn, at 1.7 and 2.6 times the measured."}, "notes": ["BoltzTraP2 interpolated the bands from 315 irreducible k-points. The sums over the Fermi surface are at 300 K, without spin–orbit coupling. The plasma frequency is Drude's, unscreened. All electrons are taken to have one mean free path λ, which isn't calculated. Correlations that make electrons heavier are left out."], "structure": {"cell": {"a": 4.34, "c": 3.184}, "sites": [["Ti", "2e", 0, 0.5, 0.5], ["Rh", "1a", 0, 0, 0], ["Zn", "1c", 0.5, 0.5, 0]], "relaxed_in": "r²SCAN", "starting_structure": "a calculated one from the Alexandria database"}, "values": {"plasma_frequency_eV": 4.35, "rms_fermi_velocity_1e5_m_per_s": 3.81, "resistivity_times_mean_free_path_1e-16_ohm_m2": 10.5, "lowest_plasma_frequency_eV": 3.92, "highest_plasma_frequency_eV": 5.09, "resistivity_times_mean_free_path_along_best_axis_1e-16_ohm_m2": 8.07, "resistivity_times_mean_free_path_along_worst_axis_1e-16_ohm_m2": 12.3}, "ground_state": {"method": "r²SCAN", "program": "dft", "energy_above_hull_meV_per_atom": 89, "magnetic_order": "none"}, "notes_on_the_results": {"notes": ["The plasma frequency is 3.92 eV in the ab plane and 5.09 along c, with a root mean square of 4.35. On their own k-mesh, these sums have 0.75 states per eV and atom at the Fermi level.", "The resistivity times λ is 12.3 × 10⁻¹⁶ Ω m² in the ab plane and 8.07 along c, with a harmonic mean of 10.5."]}, "run_times": {"this_property": ["r²SCAN single point with band energies, 3 runs (4 atoms, 768 k-points): from 4 s (bands at 125 k-points) to 9 s (bands at 320 k-points) on 4 vCPUs, summing to 20 s.", "BoltzTraP2, band interpolation and Boltzmann transport, 2 runs (4 atoms, 6 bands): 7 s (125 irreducible k-points) and 7 s (315 irreducible k-points) on 4 vCPUs (Intel Xeon).", "Together these used 2.3 vCPU-minutes."]}}